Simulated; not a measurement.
{"formula": "Cs4Bi2MnCl12", "space_group": "R-3m", "property": "effective masses", "method": {"name": "r²SCAN+U+rVV10 without spin–orbit coupling or phonons, as the bare bands' conductivity masses, averaged over each edge's carriers at 300 K", "program": "The DFT code and BoltzTraP2 26.3.1", "known_error": "We have no test on magnets, whose masses depend strongly on the functional and the U."}, "notes": ["A carrier's mass is the harmonic mean over directions.", "The distance to the next band is the least at one k-point, among the states within 0.1 eV of the edge.", "The masses are averaged over magnetic domains.", "Spin–orbit coupling on its heavy atoms can change the masses markedly.", "The moments are held in their order, which a real crystal may have lost at 300 K. Another order, even of nearly the same energy, can halve or double a heavy mass.", "The calculated cell is nearly 4 copies of a smaller one. That folds the bands, so the next band can be the same one, brought from another wavevector.", "These masses can depend strongly on the U, and with the same U two codes differed by a quarter in one of our tests. Real carriers in such a crystal may hop as small polarons, which are left out.", "The remaining notes are on the crystal's structure and ground state.", "In our tests on five chlorides and bromides, the gap in r²SCAN with a U was up to 1.5 eV too narrow.", "With spin–orbit coupling a gap in r²SCAN+U+rVV10 is usually too narrow, so it needn't be nearer the real one than the gap without.", "r²SCAN+U+rVV10 can choose the wrong magnetic order, or give one to a crystal that really has none."], "caution": "The crystal's structure or ground state is in some doubt; see the notes after the results.", "structure": {"cell": {"a": 7.474, "c": 36.689}, "sites": [["Cs", "6c", 0, 0, 0.1257], ["Cs", "6c", 0, 0, 0.3763], ["Bi", "6c", 0, 0, 0.2467], ["Mn", "3a", 0, 0, 0], ["Cl", "18h", 0.1586, 0.8414, 0.9605], ["Cl", "18h", 0.1664, 0.8336, 0.208]], "relaxed_in": "r²SCAN+U+rVV10 (U = 1.7 eV on Mn)", "starting_structure": "a calculated one from the Open Quantum Materials Database"}, "values": {"electron_mass_mₑ": 0.8, "electron_masses_by_direction_mₑ": {"in the ab plane": 0.64, "along c": 1.7}, "electron_density_of_states_mass_mₑ": 1.3, "effective_density_of_conduction_states_at_300_K_per_cm3": 3.7e+19, "distance_to_the_next_conduction_band_of_its_spin_eV": 0.19, "hole_mass_mₑ": 1.9, "hole_masses_by_direction_mₑ": {"in the ab plane": 1.3, "along c": 31}, "hole_density_of_states_mass_mₑ": 3.5, "effective_density_of_valence_states_at_300_K_per_cm3": 1.7e+20, "distance_to_the_next_valence_band_of_its_spin_eV": 0.15}, "ground_state": {"method": "r²SCAN+U+rVV10", "program": "dft", "energy_above_hull_meV_per_atom": 0, "magnetic_order": "antiferromagnetic", "kind_of_order_is_decided_in_this_method": false}, "notes_on_the_results": {"notes": ["The remaining notes are on the crystal's structure and ground state.", "The magnetic order is undecided, since the lowest states are too close to rank with confidence. The spins lie 7.5 Å or more apart and hardly couple, so they would be paramagnetic at all but the lowest temperatures.", "The gap depends on the order: in r²SCAN+U+rVV10 and on the same k-points, another state, with a net moment of 5.0 μB per formula unit, has a gap that is 0.14 eV narrower.", "The ground state's band edges weren't searched for again with spin–orbit coupling, so its gap with that may be too wide."]}, "run_times": {"this_property": ["r²SCAN+U+rVV10 single point with band energies, 9 runs (38 atoms, 64 k-points, spin-polarised): from 52 s (bands at 1 k-point) to 5.2 min (bands at 160 k-points) on 16 vCPUs (AMD EPYC), summing to 30 min.", "BoltzTraP2, band interpolation and Boltzmann transport (38 atoms, 14 bands, 416 irreducible k-points): 12 s on 4 vCPUs (AMD EPYC).", "Together these used 8.1 vCPU-hours."]}}